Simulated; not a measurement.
{"formula": "YScSb", "space_group": "I4/mmm", "property": "Bader charges", "method": {"name": "r²SCAN+rVV10, with Bader's analysis of the density", "program": "our DFT code", "known_error": "In our tests on over 100 crystals, our DFT code's and VASP's mean charges of an element differed by 0.01 e in the median, and by about 0.3 e at most, in perchlorates, where our DFT code's match a calculation with all the electrons."}, "notes": ["A Bader charge is not an oxidation state: in a salt it's usually smaller, and in an alloy it also counts how the atoms share the space.", "Our own script averages the atoms' charges, and gives any maximum of the density on a bond between two like atoms of a non-metal or metalloid to those atoms.", "Electrons between the atoms, as in an electride, count as an atom's unless the density has a maximum there.", "The values leave out spin–orbit coupling.", "The remaining notes are on the crystal's structure and ground state.", "r²SCAN+rVV10 can give a metal moments that are too large, or that the real one lacks, and can choose the wrong order."], "caution": "The crystal's structure or ground state is in some doubt; see the notes after the results.", "structure": {"cell": {"a": 4.335, "c": 16.368}, "sites": [["Y", "4e", 0, 0, 0.1766], ["Sc", "4c", 0, 0.5, 0], ["Sb", "4e", 0, 0, 0.3689]], "relaxed_in": "r²SCAN+rVV10", "starting_structure": "a calculated one from the Open Quantum Materials Database"}, "values": {"mean_charges_e": {"Y": 1.47, "Sc": 0.81, "Sb": -2.28}, "mean_basin_volumes_Å3": {"Y": 18.8, "Sc": 17.1, "Sb": 41.1}}, "ground_state": {"method": "r²SCAN+rVV10", "program": "our DFT code", "energy_above_hull_meV_per_atom": 22, "magnetic_order": "ferromagnetic"}, "notes_on_the_results": {"notes": ["The remaining notes are on the crystal's structure and ground state.", "The crystal lies 22 meV per atom above another structure of this formula, one built by analogy with a form of TbScSb, in space group P4/nmm."]}, "run_times": {"this_property": ["Our DFT code, r²SCAN+rVV10 single point with Bader charges (6 atoms, 576 k-points, spin-polarised): 66 s on 4 vCPUs (AMD EPYC)."]}}